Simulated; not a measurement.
{"formula": "V2Si4O11", "space_group": "P-1", "property": "Bader charges", "method": {"name": "r²SCAN+U (U = 1 eV on V), with Bader's analysis of the density", "program": "our DFT code", "known_error": "In our tests on over 100 crystals, our DFT code's and VASP's mean charges of an element differed by 0.01 e in the median, and by about 0.3 e at most, in perchlorates, where our DFT code's match a calculation with all the electrons."}, "notes": ["Sites are numbered by element in the order of the structure's list, and are given only where an element's atoms differ by 0.05 e or more.", "A Bader charge is not an oxidation state: in a salt it's usually smaller, and in an alloy it also counts how the atoms share the space.", "Our own script averages the atoms' charges, and gives any maximum of the density on a bond between two like atoms of a non-metal or metalloid to those atoms.", "The remaining notes are on the crystal's structure and ground state.", "In our tests on oxides, the gap in r²SCAN with a U missed measured ones by 0.5 eV on average, and was about as often too wide as too narrow.", "r²SCAN+U can choose the wrong magnetic order, or give one to a crystal that really has none."], "caution": "The crystal's structure or ground state is in some doubt; see the notes after the results.", "values": {"mean_charges_e": {"V": 1.99, "Si": 3.34, "O": -1.58}, "charges_of_unlike_sites_e": {"O1": -1.53, "O2": -1.67, "O3": -1.68, "O4": -1.5, "O5": -1.41, "O6": -1.68, "O7": -1.46, "O8": -1.51, "O9": -1.53, "O10": -1.68, "O11": -1.68}, "mean_basin_volumes_Å3": {"V": 8.8, "Si": 2.7, "O": 15.2}}, "structure": {"cell": {"a": 6.898, "b": 7.203, "c": 8.527, "alpha": 100.02, "beta": 102.67, "gamma": 102.69}, "sites": [["V", "2i", 0.136, 0.3758, 0.1141], ["V", "2i", 0.3656, 0.6223, 0.8873], ["Si", "2i", 0.01, 0.2116, 0.7246], ["Si", "2i", 0.2789, 0.6205, 0.4801], ["Si", "2i", 0.2723, 0.9832, 0.1073], ["Si", "2i", 0.4494, 0.2242, 0.7124], ["O", "2i", 0.073, 0.4147, 0.8741], ["O", "2i", 0.1398, 0.7713, 0.4405], ["O", "2i", 0.0883, 0.9652, 0.1978], ["O", "2i", 0.1959, 0.7972, 0.9474], ["O", "2i", 0.1736, 0.4215, 0.3369], ["O", "2i", 0.2071, 0.1626, 0.6811], ["O", "2i", 0.3003, 0.5878, 0.662], ["O", "2i", 0.3222, 0.2017, 0.0734], ["O", "2i", 0.4406, 0.581, 0.1299], ["O", "2i", 0.4999, 0.728, 0.453], ["O", "2i", 0.4732, 0.9565, 0.2311]], "relaxed_in": "r²SCAN+U (U = 1 eV on V)", "starting_structure": "a calculated one from the Alexandria database"}, "ground_state": {"method": "r²SCAN+U", "program": "our DFT code", "energy_above_hull_meV_per_atom": 89, "magnetic_order": "antiferromagnetic", "kind_of_order_is_decided_in_this_method": false}, "notes_on_the_results": {"notes": ["The remaining notes are on the crystal's structure and ground state.", "The magnetic order is undecided, since the lowest states are too close to rank with confidence.", "The gap depends on the order: in r²SCAN+U and on the same k-points, another state, with a net moment of 4.0 μB per formula unit, has a gap that is 0.16 eV narrower."]}, "run_times": {"this_property": ["Our DFT code, r²SCAN+U single point with Bader charges (34 atoms, 120 k-points, spin-polarised): 1.9 min on 16 vCPUs (AMD EPYC)."]}}